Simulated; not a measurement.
{"formula": "CaLa2BiN", "space_group": "P4/mmm", "property": "relaxed structure and formation energy", "method": {"name": "r²SCAN+rVV10", "program": "our DFT code"}, "notes": ["A learned potential took the relaxation's first steps, and DFT finished it. No distortion of lower symmetry was looked for, except any that an order of spins or orbitals brings, so the crystal may be unstable against one.", "The values with spin–orbit coupling rest on a further run, with no atom moved. All the others leave it out. In our tests on six compounds, our DFT code and VASP differed by 0.01 eV per atom on average in the coupling's effect on the formation energy.", "The hull is built from a list of measured and predicted phases of these elements, in the same method. Most of those were relaxed by a learned potential and then loosely by DFT, which in a few left the potential's cell as it was.", "Without spin–orbit coupling, which lowers free atoms of Tl, Pb, Bi and Po, the cohesive energy is too high.", "The states at the Fermi level are averaged over about 0.1 eV.", "The formation energy is relative to fcc Ca, double hcp La, rhombohedral Bi and N₂ molecules.", "Our list of phases has no other structure of this formula, so none was compared."], "values": {"formation_energy_eV_per_atom": -1.157, "energy_above_hull_meV_per_atom": 72, "cohesive_energy_eV_per_atom": 4.76, "band_gap_eV": 0.0, "states_at_fermi_level_per_eV_per_atom": 0.64, "unenhanced_sommerfeld_coefficient_mJ_per_K2_per_mol_of_atoms": 1.51, "density_g_per_cm3": 7.04, "volume_Å3_per_atom": 25.5, "magnetic_order": "none", "formation_energy_with_spin_orbit_eV_per_atom": -1.141, "band_gap_with_spin_orbit_eV": 0.0, "states_at_fermi_level_with_spin_orbit_per_eV_per_atom": 0.64, "dimensions_of_bonding": 3, "is_polar": false, "nearest_neighbours_Å": {"Ca–N": 2.47, "La–N": 2.54, "La–Bi": 3.54}, "neighbours": {"Ca": "2 N at 2.47 Å (180° apart), 8 La at 3.54 Å and 4 Bi at 3.59 Å", "La": "2 N at 2.54 Å (180° apart), 4 Ca at 3.54 Å, 4 Bi at 3.54 Å and 4 La at 3.59 Å", "Bi": "8 La at 3.54 Å and 4 Ca at 3.59 Å [cuboctahedron]", "N": "2 Ca at 2.47 Å and 4 La at 2.54 Å [NCa₂La₄ octahedron]"}, "lowest_mixture_of_other_formulas": [{"formula": "La2BiN", "space_group": "P4/nmm", "share_of_atoms": 0.533, "formation_energy_eV_per_atom": -1.521, "structure_is_from": "the Materials Project"}, {"formula": "Ca3BiN", "space_group": "Pm-3m", "share_of_atoms": 0.333, "formation_energy_eV_per_atom": -1.254, "structure_is_from": "the Materials Project"}, {"formula": "La", "share_of_atoms": 0.133}], "energy_above_that_mixture_meV_per_atom": 72}, "structure": {"cell": {"a": 5.078, "c": 4.945}, "sites": [["Ca", "1a", 0, 0, 0], ["La", "2e", 0, 0.5, 0.5], ["Bi", "1c", 0.5, 0.5, 0], ["N", "1b", 0, 0, 0.5]], "relaxed_in": "r²SCAN+rVV10", "before_relaxation": {"source": "a calculated one from the Alexandria database", "space_group": "P4/mmm", "cell": {"a": 5.109, "c": 4.993}, "sites": [["Ca", "1a", 0, 0, 0], ["La", "2e", 0, 0.5, 0.5], ["Bi", "1c", 0.5, 0.5, 0], ["N", "1b", 0, 0, 0.5]]}}, "notes_on_the_results": {"notes": ["No lower state came from starting with parallel or opposed spins."], "on_the_method": {"known_error": "On compounds with a large volume per atom in our tests, it missed measured formation enthalpies by 0.06 eV per atom and volumes by 1.7% on average. Its competing phases and elements may have used any of our builds. Put on one zero, their energies agreed within 0.13 meV per atom in nine of ten, but about one magnetic run in fifty ended in another state."}}, "run_times": {"relaxation_and_ground_state": ["The learned potential PET-MAD, first guess at the structure, which DFT may not use (5 atoms): 10 s on 4 vCPUs (AMD EPYC).", "Our DFT code, r²SCAN+rVV10 single point, 10 runs: from 5 s (5 atoms, 256 k-points, light settings) to 14 s (5 atoms, 250 k-points, spin-polarised, light settings) on 4 vCPUs, summing to 96 s.", "Our DFT code, r²SCAN+rVV10 single point, 2 runs (10 atoms, spin-polarised, light settings): 4 s (5×5×5 k-mesh) and 6 s (128 k-points) on 16 vCPUs (AMD EPYC).", "Our DFT code, r²SCAN+rVV10 relaxation (5 atoms, 288 k-points, 4 steps): 11 s on 4 vCPUs (AMD EPYC).", "Our DFT code, r²SCAN+rVV10 single point with band energies (5 atoms, 360 k-points, bands at 165 k-points): 18 s on 4 vCPUs (Intel Xeon).", "Our DFT code, r²SCAN+rVV10 single point with density of states (5 atoms, 128 k-points, 1,024-point k-mesh for the density of states): 10 s on 4 vCPUs (AMD EPYC).", "Our DFT code, r²SCAN+rVV10+SOC single point with density of states (5 atoms, 128 k-points, 1,024-point k-mesh for the density of states): 13 s on 16 vCPUs (AMD EPYC).", "Together these used 16 vCPU-minutes."]}}